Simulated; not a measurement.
{"formula": "Ba3ScTi2O8", "space_group": "P-3m1", "property": "magnetic ground state among collinear orders", "method": {"name": "r²SCAN+U (U = 1.4 eV on Ti)", "program": "dft", "known_error": "On oxides and halides with a U in our tests, it told rightly whether a magnet has a net moment or is an antiferromagnet in 158 of 184, missed measured ordered moments by 0.3 μB on average, and gave an order to 10 of 11 that really have none. Its competing phases and elements may have used any of our builds. Put on one zero, their energies agreed within 0.13 meV per atom in nine of ten, but about one magnetic run in fifty ended in another state."}, "notes": ["The moments are spins alone, and a site's is that within a sphere whose radius is about 0.4 of its atom's shortest bond.", "The polarisation is averaged over about 0.1 eV."], "caution": "Some of these results are doubtful; see the notes after them.", "structure": {"cell": {"a": 5.851, "c": 7.506}, "sites": [["Ba", "1a", 0, 0, 0], ["Ba", "2d", "1/3", "2/3", 0.3484], ["Sc", "1b", 0, 0, 0.5], ["Ti", "2d", "1/3", "2/3", 0.7819], ["O", "2d", "1/3", "2/3", 0.0197], ["O", "6i", 0.1665, 0.8335, 0.6756]], "relaxed_in": "r²SCAN+U (U = 1.4 eV on Ti)", "starting_structure": "a calculated one from the Alexandria database"}, "values": {"magnetic_order": "ferromagnetic", "kind_of_order_is_decided_in_this_method": false, "net_moment_μB_per_formula_unit": 1.0, "magnetisation_T": 0.052, "site_moments_μB": {"Sc": 0.15, "Ti": 0.23}, "spin_polarisation_at_fermi_level_percent": 99, "whole_band_gap_of_the_insulating_spin_eV": 4.85, "list_of_orders": [{"order": "parallel spins", "energy_meV_per_magnetic_atom": 0}, {"order": "spins opposed in all of the Ti–Ti pairs at 4.70 Å (0.1 μB on Sc)", "energy_meV_per_magnetic_atom": 1.2}, {"order": "spins opposed in 2/3 of the Ti–Ti pairs at 4.70 Å (0.1 μB on Sc)", "energy_meV_per_magnetic_atom": 8.9}, {"order": "spins opposed in 1/3 of the Ti–Ti pairs at 4.70 Å (0.1 μB on Sc)", "energy_meV_per_magnetic_atom": 10.0}]}, "ground_state": {"method": "r²SCAN+U", "program": "dft", "energy_above_hull_meV_per_atom": 95}, "notes_on_the_results": {"notes": ["By their coarse meshes of k-points, the list's energies can be several meV off.", "The lowest calculated mixture of competing phases rests on the fitted energy of Ti, with which that metal's compounds are usually off by 0.1 eV for each of its atoms, and seldom by over 0.3. Alloys and other metal-rich compounds of Ti are left out in r²SCAN+U, and one of them might lower the mixture.", "The magnetic order is undecided, since the lowest states are too close to rank with confidence. One of them has opposed spins and no net moment, and the values are for another. The pairs that O bridges at over 140° are Sc–O–Ti at 3.99 Å (167°).", "This is the lowest state found from ten collinear starts. The list's distances and energies, per Sc or Ti atom, are from rougher runs with fewer k-points, on the structure relaxed from parallel spins. With the full k-points, and relaxed only where that promised a gain, the best other state lies 0.6 meV per Sc or Ti atom higher. The list leaves out the state without moments, which lies at +22.", "The Sc and Ti ions lie on a symmetry axis and, by a rough count from the net moment, may have their d level partly filled, and no run started from a Jahn–Teller distortion that alternates from ion to ion. So r²SCAN+U could have missed a gap that needs such a distortion, or an order of the orbitals or charges.", "The electrons with a U may settle in several states, and this is the lowest that a search found in this cell.", "The ground state's Fermi level lies about 0.5 eV above a gap of about 4.2 eV, with 1 electron between them for every 14 atoms. It is a half-metal, with its gap in the minority spin.", "The crystal comes out as a metal with its U, which suits insulators: a U favours moments, and an order of charges or orbitals that would open a gap can be missed."]}}